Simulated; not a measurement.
{"formula": "Sn4Sb2TeSe", "space_group": "Fmm2", "property": "optical response and colour of a metal", "method": {"name": "r²SCAN+rVV10", "program": "dft", "known_error": "In our tests on 21 metals, its reflectance near 633 nm missed the measured one by 4 percentage points in the median, but by 19 to 28 in copper, TiN and AuAl₂, and in an earlier test by 38 in VN."}, "notes": ["The spectrum is that of independent particles, without local fields or spin–orbit coupling. The free electrons' damping isn't calculated, but taken as 0.1 eV. The transitions between bands are smeared by 0.1 eV, and their lifetimes, which would smooth peaks and dips, are left out.", "A reflectance is a flat surface's at normal incidence, and the colour is that of its mirror reflection in daylight. They and ε are means over polarisations. The film is free-standing and has that mean ε, and the sunlight is AM1.5G. The sphere is far smaller than the wavelength, and a value for a range is a mean over photon energy.", "The lowest plasmon is taken as the first energy at which ε₁ rises through zero with an ε₂ under 2, or under 5 if that zero is sharp. The strongest peak of energy loss can lie far higher. Over 8 eV ε₁ often grazes zero, so the plasmon can be many eV wide, and another zero could have counted. Its energy hasn't been tested against measurement."], "values": {"unscreened_plasma_energy_of_free_electrons_eV": 4.77, "least_unscreened_plasma_energy_over_polarisations_eV": 4.19, "polarisation_of_plasmon_and_onset": "along b", "lowest_plasmon_eV": 15.04, "interband_onset_eV": null, "reflectance_percent": {"450 nm": 71, "550 nm": 73, "633 nm": 70, "650 nm": 70}, "permittivity_at_633_nm": {"ε1": -15, "ε2": 31}, "interband_ε2": {"0.5 eV": 54, "0.75 eV": 38, "1 eV": 35, "1.25 eV": 61, "1.5 eV": 54, "2 eV": 30, "3 eV": 12, "5 eV": 3.2}, "plasmonic_quality_−ε1/ε2_at_633_nm": 0.49, "colour_CIELAB": {"L*": 88, "a*": -2, "b*": 0, "C*": 2}, "sunlight_absorbed_by_an_opaque_piece_percent": 29, "daylight_through_a_10_nm_film_percent": 14, "width_of_hyperbolic_range_eV": 0.0, "absorption_of_a_small_sphere_in_water_um2_per_um3": {"400 to 700 nm": 10, "700 to 1350 nm": 2.8}, "mean_interband_ε2_from_800_to_2500_nm": 46}, "structure": {"cell": {"a": 8.636, "b": 12.304, "c": 8.707}, "sites": [["Sn", "8c", 0, 0.2449, 0], ["Sn", "8d", 0.2374, 0, 0.2359], ["Sb", "8b", 0.25, 0.25, 0.2539], ["Te", "4a", 0, 0, 0.501], ["Se", "4a", 0, 0, 0.016]], "relaxed_in": "r²SCAN+rVV10", "starting_structure": "a calculated one from the Alexandria database"}, "ground_state": {"method": "r²SCAN+rVV10", "program": "dft", "energy_above_hull_meV_per_atom": 37, "magnetic_order": "none"}, "notes_on_the_results": {"notes": ["The free electrons' plasma energy is 4.77 eV (4.2 along a, 5.8 along b and 4.2 along c). The plasmon is given for light polarised along b, where the crystal conducts best. With the transitions between bands, the lowest plasmon lies at 15.04 eV, where that polarisation's ε₁ rises through zero and ε₂, with the free electrons' part, is 0.27.", "Up to 8 eV, the mean ε₂ of the transitions between bands has local peaks of 63 at 1.3 eV and 5.9 at 6.4 eV. For light polarised along b, the ε₂ of the transitions between bands is already over 1 at 0.3 eV, the lowest energy that is looked at, so no onset is given. A clear window, in which it stays under 1 just above the plasmon, is looked for only where the plasmon lies under 5 eV.", "At 633 nm, depending on the polarisation, it reflects 73% along a, 64% along b and 72% along c, a contrast of 9 points.", "Between 0.5 and 5 eV, a small sphere of it in water absorbs with its most prominent peak at 4.88 eV, where its cross-section for each volume is 165 μm² per μm³ and ε is −3.1 + 2.6i for the polarisation that absorbs most. The sphere's plasmon needs ε₁ near −3.5 and a small ε₂.", "From 0.91 eV to 1.35 eV, ε₁ is negative for one polarisation and positive for another. But to count as hyperbolic it has to be larger in size than ε₂ in both, and no such range is 0.05 eV wide. Within that stretch it comes nearest at 0.99 eV, where ε is 8.0 + 38i along a, −9.4 + 38i along b and 8.7 + 36i along c."]}, "run_times": {"this_property": ["r²SCAN+rVV10 single point with independent-particle optics (8 atoms, 245 k-points, 123 bands, k·p interpolation between the k-points): 2.0 min on 4 vCPUs (AMD EPYC)."]}}